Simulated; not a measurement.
{"what": "Modifying a surface, as before an etch: added H, on bare W(110)", "coverage": "24 H atoms in the cell, which is 28.3 per nm², or 2 for each (1×1) cell of the unreconstructed face", "series": "The coverage changes, through 1, 3, 4, 6, 9, 12, 18 and 24 in the cell.", "method": "Plane-wave PAW DFT in our DFT code, with a smooth cutoff centred on 570 eV, a shifted 4×4 mesh, a dipole correction, and Gaussian smearing of 0.2 eV, extrapolated to zero. Slabs and gases were relaxed in r²SCAN+rVV10. RPBE and rev-vdW-DF2 are single points on the r²SCAN+rVV10 structures and lattice, and of those only rev-vdW-DF2 has dispersion. The cell keeps the untreated lattice, so a modified layer can be strained. Energies have no zero-point, thermal or spin–orbit terms, and none is a barrier. Each slab's energy had a search for lower electronic states, spin-polarised ones included. Each gas is the lowest of a few shapes, in each functional's own lowest spin, which needn't be the measured ground state.", "starting_surface": "W₆₀, over 84.8 Å². The slab was cut from the bulk crystal, with 5 atomic layers. The lowest 2 are held at the bulk's places.", "search": "Basin hopping with short anneals, on the learned potentials PET-MAD-XS and PET-MAD-S (1.6), which have no spin, tried 25,112 structures, with the added atoms on the surface, in its bonds and beneath it. From the lowest, 400 more were tried on another learned potential. In at least one round the lowest there didn't count, as part of its layer had come off or stood too high. The lowest structures on like materials and with other added elements were also tried here, first on a learned potential. The surface's own atoms could move, but none was added or lost. A structure didn't count if a molecule had come off (but for a hydride that hydrogen bonds hold), if two like added atoms had bonded, if one lay among the held atoms, or if it stood over 6 Å above the starting top. DFT calculated 20 of them and relaxed 9, with PET-MAD-S choosing the optimiser's steps. DFT ranked them without spin, apart from the few that had a search for lower states. The lowest in this cell needn't be the real surface's form, nor one that it can reach.", "known_errors": "This kind's check against measurements passed for structures, and missed for energies and levels. In r²SCAN+rVV10, 25 bond lengths of adatoms on metals, Si and Ge were off by a mean 1.3% (0.03 Å), and the commonest site was right in all 30 layers, though for I on Ni(100) the lowest structure was a rebuilt one, and not the measured overlayer. It overbound H, O, Cl and I on metals by a mean 12% of the bond to the free atom (0.41 eV in 14 cases, against a mark of 8%), and by 28% in the four with a halogen. On those 14, rev-vdW-DF2 erred by 12% and RPBE by 5%. They take the lowest calculated coverage, which can be below the measured one. In r²SCAN+rVV10, eight changes of a work function, ionisation energy or electron affinity were off by a mean 38% (0.51 eV, against a mark of 25%), and 11 of 12 measured signs were right. The largest error was 87% (2.6 eV), for O on diamond, where the search found a rebuilt layer that the real surface needn't have. Against nine measured enthalpies of reactions among main-group gases, the bare electronic energies were off by a mean 2% (0.16 eV) in r²SCAN+rVV10, 8% in RPBE, 5% in rev-vdW-DF2 and 2% in HSE06. Against four of tungsten's fluorides, which also lack spin–orbit coupling, r²SCAN+rVV10 overbound by a mean 7% (0.9 eV). Removal energies haven't been checked against measurements, and aren't etch rates. They can jump by several eV between coverages, with how well the hole heals. Of about 1,600 whose remaining atoms another calculation also reached, a fifth were over 10% lower with the rest in its lowest known form. RPBE's removal energies can be far below the others'. In one test each on Si, TiN and HfO₂, relaxing the slabs in RPBE at its own volume raised them by 1, 5 and 19% (up to 0.65 eV), which closed under a fifth of that difference. A second search, twice as hard and from another seed, ended over 0.05 eV a cell above or below the first in 3 of 78 plain overlayers, and in 33 of 76 rebuilt layers. Those 33 differed by a median 3% of the mean reaction energy (0.04 eV), and four by over 10%. On the same structures and one k-point, VASP differed from our DFT code by a mean 0.7% in both 173 reaction energies (0.01 eV) and 100 removal energies (0.03 eV).", "lowest_structure_in_r²SCAN+rVV10": "The added atoms lie on the surface, and break none of its back bonds.", "reaction_energies_eV (negative is downhill)": [{"reaction": "1/2 H₂(g) → H(surface)", "mean_from_the_starting_surface": {"r²SCAN+rVV10": -0.42, "RPBE": -0.2, "rev-vdW-DF2": -0.33}, "methods_on_its_sign": "they agree", "mean_from_18_to_24_in_the_cell": {"r²SCAN+rVV10": 0.16, "RPBE": 0.36, "rev-vdW-DF2": 0.23}}, {"reaction": "H(g) → H(surface)", "mean_from_the_starting_surface": {"r²SCAN+rVV10": -2.75, "RPBE": -2.49, "rev-vdW-DF2": -2.76}, "methods_on_its_sign": "they agree"}], "taking_off_an_atom": {"about": "The energy to take one atom of the surface into the gas, alone or with ligands from within 5 Å. PET-MAD-S ranked up to 12 unlike atoms that have enough within that reach, mostly with only their own and the nearest others, and DFT relaxed what the easiest of those left behind. That had no further search, so each value is an upper bound on its reaction's energy in this cell. A lone atom was taken from a modified site. Bonds and moves are net changes, since a like atom can drop into the hole. Only these products were tried.", "from_this_surface": [{"leaves_as": "WH(g)", "its_unpaired_electrons_in_r²SCAN+rVV10": 5, "energy_eV": {"r²SCAN+rVV10": 8.1, "RPBE": 6.83, "rev-vdW-DF2": 8.12}, "methods_on_the_sign": "they agree", "bonds_cut": {"W–W": 6, "W–H": 4}, "net_bonds_gained_by_the_rest": {"W–H": 1}, "its_ligands": "It had 1 of its 1 ligand already.", "atoms_tried": 6, "largest_move_of_the_rest_Å": 1.33}], "from_the_starting_surface": [{"leaves_as": "W(g)", "its_unpaired_electrons_in_r²SCAN+rVV10": 6, "energy_eV": {"r²SCAN+rVV10": 10.45, "RPBE": 9.5, "rev-vdW-DF2": 10.59}, "methods_on_the_sign": "they agree", "bonds_cut": {"W–W": 6}, "atoms_tried": 1, "largest_move_of_the_rest_Å": 0.06}]}, "the_modified_layer": {"about": "All in r²SCAN+rVV10, as means over each group. For the surface's own atoms, two numbers are the values before and after the modification. Bonds are judged by distance. A back bond joins two of the starting surface's atoms, other than H and terminal groups, and counts as broken once it's 25% longer or another atom has gone into it. ICOHP (more negative for a stronger covalent bond, and not a bond energy) and the bond order ICOBI come from our DFT code's own, still provisional projection, and compare only between bonds of the same elements. Bader's charges are left out where their basins are in doubt. Löwdin's depend on the projection, and show only trends.", "added_atoms": [{"atoms": "10 H, bonded to 2 W", "height_over_those_Å": 1.25, "Bader_charge_e": -0.27, "Löwdin_charge_e": -0.08, "H–W": {"length_Å": 1.864, "range_Å": [1.84, 1.9], "ICOHP_eV": -2.07, "ICOBI": 0.29}}, {"atoms": "8 H, bonded to 3 W", "height_over_those_Å": 0.99, "Bader_charge_e": -0.39, "Löwdin_charge_e": -0.12, "H–W": {"length_Å": 1.946, "range_Å": [1.87, 2.11], "ICOHP_eV": -1.72, "ICOBI": 0.23}}, {"atoms": "6 H, bonded to 1 W", "height_over_those_Å": 1.73, "Bader_charge_e": -0.21, "Löwdin_charge_e": -0.05, "H–W": {"length_Å": 1.731, "ICOHP_eV": -2.99, "ICOBI": 0.55}}], "lowest_and_highest_added_atom_over_the_starting_top_Å": [1.05, 1.91], "mean_distance_to_the_nearest_like_added_atom_Å": {"H": 1.66}, "the_surface's_atoms": [{"atoms": "4 W, bonded to 3 H of the added atoms", "rise_Å": -0.06, "Bader_charge_e": [-0.07, 0.41], "change_of_Löwdin_charge_e": 0.17, "back_bonds_an_atom": {"before": 6.0, "kept": 6.0}, "kept_back_bonds": {"to": "W", "length_Å": [2.717, 2.693], "ICOHP_eV": [-2.6, -2.42], "ICOBI": [0.621, 0.538]}}, {"atoms": "2 W, bonded to 4 H of the added atoms", "rise_Å": 0.09, "Bader_charge_e": [-0.07, 0.58], "change_of_Löwdin_charge_e": 0.15, "back_bonds_an_atom": {"before": 6.0, "kept": 6.0}, "kept_back_bonds": {"to": "W", "length_Å": [2.718, 2.726], "ICOHP_eV": [-2.6, -2.23], "ICOBI": [0.621, 0.469]}}, {"atoms": "6 W, bonded to 5 H of the added atoms", "rise_Å": 0.17, "Bader_charge_e": [-0.07, 0.67], "change_of_Löwdin_charge_e": 0.12, "back_bonds_an_atom": {"before": 6.0, "kept": 6.0}, "kept_back_bonds": {"to": "W", "length_Å": [2.717, 2.785], "ICOHP_eV": [-2.6, -1.99], "ICOBI": [0.621, 0.424]}}], "broken_back_bonds_in_the_cell": 0}, "levels_eV": {"work_function_before_and_after": {"r²SCAN+rVV10": [4.93, 4.43], "RPBE": [4.64, 4.25], "rev-vdW-DF2": [5.0, 4.56]}, "its_change": {"r²SCAN+rVV10": -0.5, "RPBE": -0.39, "rev-vdW-DF2": -0.44}}, "other_structures": {"others_that_r²SCAN+rVV10_relaxed_to_within_0.01_to_0.2_eV_a_cell": 3}, "structure": {"about": "Relaxed in r²SCAN+rVV10, in Cartesian Å, and without its 36 deepest atoms.", "cell": [[10.485, 0.0, 0.0], [-3.813, 8.088, 0.0], [0.0, 0.0, 28.0]], "added": ["H 7.15 3.45 12.78", "H 1.90 3.29 12.78", "H 4.78 4.73 12.77", "H 4.27 2.01 12.77", "H 7.63 5.97 12.77", "H 1.43 0.76 12.77", "H 7.39 4.71 12.33", "H 1.66 2.03 12.33", "H -2.62 7.41 12.27", "H 2.62 7.41 12.25", "H 7.17 1.92 12.24", "H 1.88 4.82 12.24", "H 5.39 1.02 12.22", "H 3.66 5.72 12.22", "H 8.08 0.21 12.18", "H 0.98 6.53 12.18", "H 3.19 0.69 11.96", "H 5.86 6.05 11.96", "H 10.15 0.64 11.93", "H -1.09 6.10 11.93", "H 8.84 3.36 11.93", "H 0.22 3.38 11.93", "H 3.53 3.43 11.93", "H 5.52 3.31 11.93"], "others": ["W 7.19 3.33 11.05", "W 1.87 3.41 11.05", "W 4.33 1.97 11.05", "W 4.72 4.77 11.05", "W 1.43 0.68 11.03", "W 7.62 6.06 11.03", "W 2.34 6.10 10.96", "W 6.72 0.64 10.96", "W 5.25 7.45 10.84", "W -0.01 7.38 10.84", "W -0.50 4.72 10.80", "W -0.93 2.02 10.80", "W 5.72 2.70 8.73", "W 3.34 4.04 8.73", "W 6.20 5.36 8.72", "W 2.85 1.38 8.72", "W 3.82 6.74 8.71", "W 5.23 0.00 8.71", "W -1.91 4.07 8.70", "W 0.48 2.67 8.70", "W 6.69 8.05 8.69", "W -1.45 6.78 8.69", "W 8.10 1.38 8.69", "W 0.96 5.36 8.69"]}, "run_times": ["r²SCAN+rVV10 relaxation of the starting surface in our DFT code, with other functionals' single points (60 atoms): 1,754 s on 16 vCPUs (AMD EPYC).", "r²SCAN+rVV10 relaxations of a gas in our DFT code, with other functionals' single points, 4 runs (1 to 2 atoms): 29 to 2,801 s each on 8 vCPUs (AMD EPYC).", "relaxations with the treatment undone, on the learned potential PET-MAD-S (1.6): 24 s on 32 vCPUs (AMD EPYC).", "r²SCAN+rVV10 relaxations of the surfaces that products leave behind, in our DFT code, with other functionals' single points, 2 runs (59 to 82 atoms): 633 to 2,210 s each on 32 vCPUs (AMD EPYC).", "basin hopping on the learned potentials PET-MAD-XS and PET-MAD-S (1.6), 2 runs (84 atoms): 1,926 to 2,652 s each on 16 vCPUs (AMD EPYC, Intel Xeon).", "random changes to structures, with no calculation, 2 runs: 7 to 8 s each on 4 vCPUs (AMD EPYC).", "relaxations with a learned potential, and not DFT, 4 runs (84 atoms): 1 to 43 s each on one shared H100.", "r²SCAN+rVV10 relaxations of a coverage's candidates in our DFT code, with other functionals' single points (84 atoms): 3,972 s on 32 vCPUs (AMD EPYC).", "a look for atoms to remove, on the learned potential PET-MAD-S (1.6): 33 s on 32 vCPUs (AMD EPYC 9755)."]}